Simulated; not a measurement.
{"property": "core-level binding energies and their shifts (XPS)", "surface": "bare C54-TiSi₂(001)", "species": "MoCl5 (molybdenum pentachloride), after a reaction on the surface. It is split into Cl3Mo (bonded to the surface's Si and Ti) and 2 × Cl (bonded to the surface's Ti). Within the adsorbate 2 Mo–Cl bonds opened.", "structure_from": "r²SCAN+rVV10 in our DFT code relaxed it, after a search with a learned potential. That search was for the whole adsorbate and met this product on the way, so other products may lie lower, and the barrier to it wasn't calculated. In that functional it lies at -8.09 eV from the clean slab and the free adsorbate.", "series": ["Core levels of the products of the adsorption of compounds of Mo on bare C54-TiSi₂(001), changing the ligands", "Core levels of the products of the adsorption of the compounds MCl5 on bare C54-TiSi₂(001), changing the central atom M", "Core levels of the products of the adsorption of MoCl5 on bare silicides and aluminides, changing the compound"], "slab": "The slab was cut from the bulk crystal, with 4 atomic layers. The lowest 2 are held at the bulk's places. Here its cell has 32 Ti, 64 Si, Mo and 5 Cl in all, on 1.57 nm², which makes 0.64 of the added species per nm². This four-layer slab takes a slight (2×1) distortion, which is calculated and not a measured one. The clean face is metastable, as a rearranged form of a slab of 96 atoms lies about 1.1 eV lower in r²SCAN+rVV10.", "definition": "A binding energy is the energy that takes one electron out of that atom's core shell, with the other electrons relaxed and the nuclei held, as in the main line of an X-ray photoelectron spectrum (XPS). It counts from the Fermi level. For a shift from a gas, the clean face's work function is added. A shift is this line less the other, so that a positive one is a higher binding energy. Its initial-state part is the change in the depth of the shell's Kohn–Sham level without a hole, and its final-state part is the rest, which is negative where the hole is better screened. Satellites, multiplets and vibrations are left out.", "method": "Plane-wave PAW DFT in VASP 6.6.1, in r²SCAN, RPBE and PBEsol, all on that one structure, with a cutoff of 450 eV, real-space projectors, Gaussian smearing of 0.15 eV, a Γ-centred 3×3 mesh, and the Coulomb kernel cut off across the vacuum. The PAW files are Ti_sv, Si_GW, Mo_sv and Cl_GW. Each energy is the difference of two self-consistent total energies, with and without the hole (ΔSCF). The hole is spherical and has no spin, and the rest of the core is frozen. The runs are spin-polarised, with a free moment. The electron goes to the Fermi level. Our own classical correction, for a charge and its mirror image with the calculated dipole, takes out the repulsion of the hole's periodic images. Where a run lost the species' moment, it was started again with a moment held at first and then freed, and the lower state is used, unless that start failed or strongly magnetised the slab. Charges are Bader's, from critic2, and count the hole's own. They're only a rough guide to a shift, since a hole makes its atom's basin swell, and the border between two atoms of one element moves easily. So a species' gain of Bader electrons overstates what the hole draws from the slab, most of all where its atom is bonded to the surface. A bond here is a distance within about 0.4 Å of the sum of two covalent radii.", "scale": "The calculation gives only differences, so each functional is made to match one measured line of each element, which no shift depends on: Mo 3d5/2 at 227.9 eV from the Fermi level in molybdenum (as given by the X-Ray Data Booklet); Cl 2p3/2 at 207.39 eV in HCl gas (as given by Beach, 1985); Ti 2p3/2 at 453.8 eV from the Fermi level in titanium (as given by the X-Ray Data Booklet); Si 2p3/2 at 107.1 eV in SiH4 gas (our estimate from the 107.3 eV that Ozaki et al., 2016 give for Si 2p, which we take for the doublet's centre).", "known_errors": "Our lab check was on faces of metals, clean and with atoms or small molecules. r²SCAN missed 19 measured shifts of the substrate's own top atoms by 0.07 eV on average, or 20% of their mean size (RPBE by 0.06 eV and PBEsol by 0.06 eV), and by 0.1 at most, and had the right sign in 15 of the 15 of 0.2 eV or more. It missed 34 binding energies by 0.20 eV on average, or 0.05% (RPBE by 0.26 eV and PBEsol by 0.27 eV), and by 0.7 at most. In a change of those from one species or surface to another it missed by 0.29 eV, or 23% of the changes' mean size. That met our own marks. It had no case like this one, with such a species on this sort of substrate, so these values' errors may be larger. A transition metal's own line in a compound is less sure: r²SCAN missed 6 measured shifts of Ti, Cr, Fe and Co between gases by 0.45 eV on average, or 18% (HSE06 by 0.30 eV). The scale of Mo and Ti is set in a metallic crystal, and carries over to other materials less well. On such scales r²SCAN's binding energies of gases were off from measurements by -0.1 to +0.1 eV for Sn, -1.2 to -0.3 eV for Ti, -1.1 to -0.3 eV for Cr, +0.3 to +0.4 eV for Fe and +0.2 to +0.9 eV for Co (at most 0.3%), and no other element was tested. A distance between such a line and another element's has that error too, and shifts between like compounds should be surer. On the molecules by which we chose the PAW files, r²SCAN's shifts differed on average from those of all-electron PySCF, whose whole core relaxes, by 0.17 eV for Mo (3%; 4 molecules; 0.04 eV in the final-state part alone), 0.09 eV for Cl (3%; 7 molecules; 0.03 eV in the final-state part alone), 0.09 eV for Ti (3%; 3 molecules; 0.10 eV in the final-state part alone) and 0.18 eV for Si (7%; 6 molecules; 0.11 eV in the final-state part alone). In tests on Al, Cu or Ru, a line moved by 0.02 eV on average and 0.07 at most with the holes twice as far apart, at the same coverage (6 holes, in PBEsol); by 0.01 eV on average and 0.02 at most with a finer k-mesh (6 holes, in PBEsol); by 0.04 eV on average and 0.14 at most with a cutoff of 600 eV and exact projectors (6 holes, in r²SCAN). At the top of a tall species the holes' distance moved one by 0.11 eV. No thicker slab of a metal was tested. No shift of a surface species from a free molecule was checked against measurements, and such a one also has the error of the face's vacuum level. The lines are for this coverage, and include the field of the species in the other cells. In three PBEsol tests outside metals, a quarter of the coverage moved a line by 0.14 to 0.37 eV, or 14 to 27% of the species' change to the vacuum level. A line also depends on its structure: bonds 0.02 Å shorter moved one molecule's Hf 4f by 0.22 eV.", "substrate": {"about": "Its own lines are of a hole in a supercell of 108 atoms of the bulk crystal, at the slab's calculated lattice. The scales' crystals have lattices of their own, so even a pure metal's line can differ a little from the one that sets its scale.", "binding_energy_eV": {"Ti 2p3/2": {"r²SCAN": 453.35, "RPBE": 453.39, "PBEsol": 453.36}, "Si 2p3/2": {"r²SCAN": 98.97, "RPBE": 99.08, "PBEsol": 99.16}}, "clean_face's_work_function_eV": {"r²SCAN": 3.76, "RPBE": 3.66, "PBEsol": 3.84}, "work_function_with_the_species_in_r²SCAN_eV": 5.17}, "lines": [{"line": "Mo 3d5/2", "atom": "Mo1", "which_is": "Mo in Cl3Mo, bonded to 3 Cl, and to 2 Si and 2 Ti of the surface", "atoms_like_it_with_itself": 1, "bond_lengths_ang": {"Cl": [2.35, 2.44, 2.45], "surface Si": [2.38, 2.52], "surface Ti": [3.04, 3.08]}, "height_over_the_clean_face's_outermost_heavy_atom_ang": 2.0, "doubt": "The atom has a moment, so its measured line is split by the hole's spin, and this is only about the mean of those parts.", "binding_energy_eV": {"r²SCAN": 227.76, "RPBE": 227.71, "PBEsol": 227.69}, "shifts": [{"from": "free Mo(CO)6's Mo bonded to 6 C", "eV": {"r²SCAN": -3.33, "RPBE": -3.34, "PBEsol": -3.26}, "initial-state_part_in_r²SCAN_eV": -0.44}], "in_r²SCAN": {"bader_charge_without_and_with_the_hole_e": [0.84, 0.45], "species'_gain_of_bader_electrons_with_the_hole": 1.26, "moment_without_and_with_the_hole_muB": [1.52, 1.28], "correction_for_the_hole's_images_already_included_eV": 0.0}}, {"line": "Cl 2p3/2", "atom": "Cl2", "which_is": "Cl, bonded to Ti of the surface", "atoms_like_it_with_itself": 2, "bond_lengths_ang": {"surface Ti": [2.25]}, "height_over_the_clean_face's_outermost_heavy_atom_ang": 2.4, "binding_energy_eV": {"r²SCAN": 197.89, "RPBE": 197.92, "PBEsol": 197.96}, "shifts": [{"from": "free HCl's Cl bonded to H", "eV": {"r²SCAN": -5.74, "RPBE": -5.81, "PBEsol": -5.58}, "initial-state_part_in_r²SCAN_eV": -1.7}], "in_r²SCAN": {"bader_charge_without_and_with_the_hole_e": [-0.61, 0.0], "species'_gain_of_bader_electrons_with_the_hole": 0.5, "correction_for_the_hole's_images_already_included_eV": -0.01}}, {"line": "Cl 2p3/2", "atom": "Cl3", "which_is": "Cl in Cl3Mo, bonded to Mo, and to Ti of the surface", "atoms_like_it_with_itself": 2, "bond_lengths_ang": {"Mo": [2.44], "surface Ti": [2.36]}, "height_over_the_clean_face's_outermost_heavy_atom_ang": 2.4, "binding_energy_eV": {"r²SCAN": 198.8, "RPBE": 198.83, "PBEsol": 198.89}, "shifts": [{"from": "free HCl's Cl bonded to H", "eV": {"r²SCAN": -4.83, "RPBE": -4.9, "PBEsol": -4.65}, "initial-state_part_in_r²SCAN_eV": -0.83}], "in_r²SCAN": {"bader_charge_without_and_with_the_hole_e": [-0.61, -0.04], "species'_gain_of_bader_electrons_with_the_hole": 0.66, "correction_for_the_hole's_images_already_included_eV": -0.01}}, {"line": "Cl 2p3/2", "atom": "Cl4", "which_is": "Cl in Cl3Mo, bonded to Mo", "atoms_like_it_with_itself": 1, "bond_lengths_ang": {"Mo": [2.35]}, "height_over_the_clean_face's_outermost_heavy_atom_ang": 3.8, "binding_energy_eV": {"r²SCAN": 197.43, "RPBE": 197.51, "PBEsol": 197.55}, "shifts": [{"from": "free HCl's Cl bonded to H", "eV": {"r²SCAN": -6.2, "RPBE": -6.22, "PBEsol": -6.0}, "initial-state_part_in_r²SCAN_eV": -2.37}], "in_r²SCAN": {"bader_charge_without_and_with_the_hole_e": [-0.59, 0.01], "species'_gain_of_bader_electrons_with_the_hole": 0.76, "correction_for_the_hole's_images_already_included_eV": -0.06}}, {"line": "Ti 2p3/2", "atom": "Ti5", "which_is": "surface Ti bonded to 8 Si, and to Cl and Mo of the species", "atoms_like_it_with_itself": 2, "bond_lengths_ang": {"Si": "2.57 to 2.87", "species Cl": [2.36], "species Mo": [3.04]}, "height_over_the_clean_face's_outermost_heavy_atom_ang": 0.0, "binding_energy_eV": {"r²SCAN": null, "RPBE": null, "PBEsol": null}}, {"line": "Si 2p3/2", "atom": "Si6", "which_is": "surface Si bonded to Si and 4 Ti, and to Mo of the species", "atoms_like_it_with_itself": 2, "bond_lengths_ang": {"Si": [2.5], "Ti": [2.57, 2.67, 2.74, 2.81], "species Mo": [2.52]}, "height_over_the_clean_face's_outermost_heavy_atom_ang": 0.0, "binding_energy_eV": {"r²SCAN": 98.96, "RPBE": 99.06, "PBEsol": 99.16}, "shifts": [{"from": "the substrate's own line", "eV": {"r²SCAN": -0.02, "RPBE": -0.02, "PBEsol": 0.0}, "initial-state_part_in_r²SCAN_eV": 0.03}], "in_r²SCAN": {"bader_charge_without_and_with_the_hole_e": [-0.53, -1.07], "correction_for_the_hole's_images_already_included_eV": 0.0}}, {"line": "Ti 2p3/2", "atom": "Ti7", "which_is": "surface Ti bonded to 8 Si, and to Cl of the species", "atoms_like_it_with_itself": 2, "bond_lengths_ang": {"Si": "2.59 to 2.83", "species Cl": [2.25]}, "height_over_the_clean_face's_outermost_heavy_atom_ang": 0.1, "binding_energy_eV": {"RPBE": 454.23, "PBEsol": 454.2}, "shifts": [{"from": "the substrate's own line", "eV": {"r²SCAN": 0.9, "RPBE": 0.84, "PBEsol": 0.84}, "initial-state_part_in_r²SCAN_eV": 1.14}], "in_r²SCAN": {"bader_charge_without_and_with_the_hole_e": [1.4, 0.99], "correction_for_the_hole's_images_already_included_eV": 0.0}}], "agreement_of_the_functionals": {"shifts_whose_sign_they_agree_on": 5, "shifts_whose_sign_they_disagree_on": 0, "other_shifts_within_0.1_eV_of_zero_in_one_or_more": 1, "their_mean_span": "0.14 eV, or 4% of the shifts' mean size"}, "clean_face's_top_atoms'_binding_energies_in_r²SCAN_eV": ["Si bonded to 2 Si and 4 Ti, 0.1 Å deep: 99.04", "Ti bonded to 8 Si, 0.1 Å deep: 453.74", "Ti bonded to 10 Si, 2.2 Å deep: 453.35", "Ti bonded to 10 Si, 2.1 Å deep: 453.68", "Si bonded to 2 Si and 5 Ti, 2.2 Å deep: 99.11"], "structure": {"about": "In Å, with z along the outward normal. The atoms with lines are numbered, and the rest of the species and the slab's nearest atoms follow.", "cell_ang": [[12.547, 0.0, 0.0], [-1.763, 12.492, 0.0], [0.0, 0.0, 21.0]], "atoms": ["Mo1 0.00 0.00 0.00", "Cl2 -4.29 0.89 0.37", "Cl3 -0.90 -2.24 0.39", "Cl4 1.42 -0.39 1.83", "Ti5 -0.64 -2.24 -1.96", "Si6 -1.50 0.29 -2.01", "Ti7 -4.25 0.85 -1.88", "Cl 0.32 2.39 0.41", "Cl -4.92 -3.86 0.35", "Ti -5.05 -3.85 -1.89", "Ti 0.28 2.37 -1.95", "Si 1.27 -0.18 -2.00", "Si -1.08 -0.95 -4.14", "Ti -1.94 1.63 -4.16", "Si -3.36 -1.57 -2.15", "Si -0.17 -3.56 -4.17", "Si -4.66 2.18 -4.14", "Si 0.23 -4.77 -2.07", "Si -3.76 -0.42 -4.20", "Si -6.91 1.55 -2.13", "Si -5.92 -1.40 -2.11", "Si -2.52 3.03 -2.12", "Si -5.10 3.54 -2.03", "Si 2.14 -2.88 -2.10", "Si -2.33 -4.56 -2.13", "Si 0.76 1.09 -4.14", "Ti -2.86 -3.07 -4.15", "Ti -6.44 0.07 -4.15", "Ti 1.63 -1.49 -4.16"]}, "run_times": ["the ground state of a slab in VASP, in PBEsol and then RPBE and then r²SCAN (102 atoms): 5,528 s on 32 vCPUs (AMD EPYC).", "the ground state of a slab in VASP, in r²SCAN and then RPBE and then PBEsol (102 atoms): 3,114 s on 32 vCPUs (AMD EPYC).", "a core hole of a slab in VASP, in PBEsol and then RPBE and then r²SCAN, 7 runs (102 atoms): 4,372 to 11,509 s each on 32 vCPUs (AMD EPYC, Intel Xeon)."]}